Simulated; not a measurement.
{"formula": "CaBiGaO4", "space_group": "Cmcm", "property": "electric field gradients and quadrupole couplings", "method": {"name": "r²SCAN", "program": "dft", "known_error": "In our tests on 74 crystals, 83 quadrupole couplings of various elements lay typically 10% from the measured ones, and within 25% four times in five, though small ones can be far off."}, "notes": ["The gradients are for atoms at rest. Vzz is the tensor's principal value of largest size. A coupling is the size of eQVzz/h, for the isotope's tabulated quadrupole moment Q (Stone, IAEA, INDC(NDS)-0833, 2021, and for Bi arXiv:2503.19488). A site's number counts its element's sites in the structure's order. The gradients are calculated with harder PAW data than usual, which can change the gradients at elements other than Bi by about a tenth.", "Spin–orbit coupling is left out, which can move the gradients at and beside Bi. In our tests it moved some heavy elements' by next to nothing, and Bi's in Bi₂Se₃ by over half.", "The remaining notes are on the crystal's structure and ground state.", "With spin–orbit coupling a gap in r²SCAN is usually too narrow, so it needn't be nearer the real one than the gap without."], "caution": "Some of these results are doubtful; see the notes after them.", "values": {"sites": {"Ca": {"Vzz_1e21_V_per_m2": -3.14, "asymmetry": 0.2, "isotope": "43Ca", "quadrupole_coupling_size_MHz": 3.1, "highest_NQR_line_MHz": 0.661}, "Bi": {"Vzz_1e21_V_per_m2": 29.9, "asymmetry": 0.61, "Vzz_axis": "along a", "isotope": "209Bi", "quadrupole_coupling_size_MHz": 305, "highest_NQR_line_MHz": 49.3}, "Ga": {"Vzz_1e21_V_per_m2": 9.08, "asymmetry": 0.38, "isotope": "69Ga", "quadrupole_coupling_size_MHz": 37.5, "highest_NQR_line_MHz": 19.2}, "O1": {"Vzz_1e21_V_per_m2": 5.93, "asymmetry": 0.54, "isotope": "17O", "quadrupole_coupling_size_MHz": 3.67, "highest_NQR_line_MHz": 1.05}, "O2": {"Vzz_1e21_V_per_m2": -5.26, "asymmetry": 1.0, "isotope": "17O", "quadrupole_coupling_size_MHz": 3.25, "highest_NQR_line_MHz": 0.861}}}, "structure": {"cell": {"a": 5.982, "b": 9.506, "c": 7.25}, "sites": [["Ca", "4a", 0, 0, 0], ["Bi", "4c", 0, 0.3312, 0.25], ["Ga", "4c", 0, 0.6508, 0.25], ["O", "8f", 0, 0.2415, 0.5453], ["O", "8g", 0.2301, 0.5118, 0.25]], "relaxed_in": "r²SCAN", "starting_structure": "a calculated one from the Alexandria database"}, "ground_state": {"method": "r²SCAN", "program": "dft", "energy_above_hull_meV_per_atom": 92, "magnetic_order": "none"}, "notes_on_the_results": {"notes": ["By Löwdin's projections, Bi's p orbital along the axis of Vzz holds 0.48 electrons, and the two across it 0.56 each on average. These counts move charge from anions to cations, so they compare only between sites with like neighbours, and to about 0.03 electron. In our tests an imbalance of under 0.2 electron followed the gradient poorly.", "Where the asymmetry is near 1, Vzz's sign and axis say little.", "The remaining notes are on the crystal's structure and ground state.", "Without spin–orbit coupling, a wide gap in r²SCAN of an oxide of Bi is typically within about 10% of the measured edge of absorption."]}, "run_times": {"this_property": ["r²SCAN single point with electric field gradients (14 atoms, 192 k-points, 800 eV cutoff): 41 s on 4 vCPUs (AMD EPYC).", "r²SCAN single point (14 atoms, 192 k-points): 24 s on 4 vCPUs (AMD EPYC).", "Together these used 4.3 vCPU-minutes."]}}